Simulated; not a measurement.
{"formula": "NbSe2", "space_group": "P-6m2", "property": "a calculation that gave no result", "of": {"calculation": "magnetocrystalline anisotropy", "settings": {"functional": "r2SCAN", "self-consistent": false}}, "method": {"name": "magnetocrystalline anisotropy, for the crystal as relaxed in r²SCAN+rVV10", "program": "dft"}, "notes": ["The remaining notes are on the crystal's structure and ground state.", "r²SCAN+rVV10 can give a metal moments that are too large, or that the real one lacks, and can choose the wrong order."], "caution": "The crystal's structure or ground state is in some doubt; see the notes after the results.", "structure": {"cell": {"a": 3.481, "c": 25.451}, "sites": [["Nb", "1a", 0, 0, 0], ["Nb", "1d", "1/3", "2/3", 0.5], ["Nb", "2g", 0, 0, 0.2474], ["Se", "2g", 0, 0, 0.4346], ["Se", "2h", "1/3", "2/3", 0.1827], ["Se", "2i", "2/3", "1/3", 0.0653], ["Se", "2i", "2/3", "1/3", 0.3123]], "relaxed_in": "r²SCAN+rVV10", "starting_structure": "a calculated one from the Materials Project"}, "ground_state": {"method": "r²SCAN+rVV10", "program": "dft", "energy_above_hull_meV_per_atom": 24, "magnetic_order": "ferromagnetic", "kind_of_order_is_decided_in_this_method": false}, "notes_on_the_results": {"notes": ["The anisotropy is not settled, since the spins' response to spin–orbit coupling could not be solved.", "The remaining notes are on the crystal's structure and ground state.", "The crystal lies 24 meV per atom above another structure of this formula, a measured one (COD 1539310) in space group P6_3/mmc.", "The magnetic order is undecided, since the lowest states are too close to rank with confidence."]}, "run_times": {"this_calculation": ["r²SCAN single point with force-theorem magnetic anisotropy, stopped by an error (12 atoms, 242 k-points, spin-polarised): 90 s on 16 vCPUs (AMD EPYC)."]}}